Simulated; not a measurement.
{"formula": "Ag3TaTe4", "space_group": "P-43m", "property": "relaxed structure and formation energy", "method": {"name": "r²SCAN+rVV10", "program": "dft", "known_error": "On compounds with a large volume per atom in our tests, it missed measured formation enthalpies by 0.06 eV per atom and volumes by 1.7% on average. Its competing phases and elements may have used any of our builds. Put on one zero, their energies agreed within 0.13 meV per atom in nine of ten, but about one magnetic run in fifty ended in another state."}, "notes": ["A learned potential took the relaxation's first steps, and DFT finished it. No distortion of lower symmetry was looked for, except any that an order of spins or orbitals brings, so the crystal may be unstable against one.", "The values with spin–orbit coupling rest on a further run, with no atom moved. All the others leave it out.", "The hull is built from a list of measured and predicted phases of these elements, in the same method. Most of those were relaxed by a learned potential and then loosely by DFT, which in a few left the potential's cell as it was.", "In our tests the cohesive energies of 22 transition metals missed by 0.4 eV per atom on average, and a compound carries its elements' errors in proportion.", "The formation energy is relative to fcc Ag, bcc Ta and trigonal Te.", "Our list of phases has no other structure of this formula, so none was compared.", "r²SCAN+rVV10 puts Cu's and Ag's filled d levels too high, so such a compound's gap is typically 0.6 to 1.1 eV too narrow, and can close.", "With spin–orbit coupling a gap in r²SCAN+rVV10 is usually too narrow, so it needn't be nearer the real one than the gap without."], "values": {"formation_energy_eV_per_atom": -0.212, "energy_above_hull_meV_per_atom": 0, "cohesive_energy_eV_per_atom": 3.7, "band_gap_eV": 1.43, "gap_is_direct": false, "least_direct_gap_eV": 1.81, "density_g_per_cm3": 6.57, "volume_Å3_per_atom": 32.05, "magnetic_order": "none", "formation_energy_with_spin_orbit_eV_per_atom": -0.209, "band_gap_with_spin_orbit_eV": 1.31, "least_direct_gap_with_spin_orbit_eV": 1.79, "dimensions_of_bonding": 3, "is_polar": false, "nearest_neighbours_Å": {"Ta–Te": 2.7, "Ag–Te": 2.73}, "neighbours": {"Ag": "4 Te at 2.73 Å and 2 Ta at 3.18 Å [AgTe₄ tetrahedron]", "Ta": "4 Te at 2.70 Å and 6 Ag at 3.18 Å [TaTe₄ tetrahedron]", "Te": "1 Ta at 2.70 Å and 3 Ag at 2.73 Å"}, "lowest_mixture_of_other_formulas": [{"formula": "Ag2Te", "space_group": "P2_1/c", "share_of_atoms": 0.562, "formation_energy_eV_per_atom": -0.081, "structure_is_from": "the Materials Project"}, {"formula": "TaTe2", "space_group": "C2/m", "share_of_atoms": 0.281, "formation_energy_eV_per_atom": -0.428, "structure_is_from": "the Materials Project"}, {"formula": "TaTe4", "space_group": "P4/ncc", "share_of_atoms": 0.156, "formation_energy_eV_per_atom": -0.297, "structure_is_from": "the Materials Project"}], "energy_above_that_mixture_meV_per_atom": 0}, "structure": {"cell": {"a": 6.353}, "sites": [["Ag", "3c", 0, 0.5, 0.5], ["Ta", "1b", 0.5, 0.5, 0.5], ["Te", "4e", 0.2548, 0.2548, 0.2548]], "relaxed_in": "r²SCAN+rVV10", "before_relaxation": {"source": "a calculated one from the Alexandria database", "space_group": "P-43m", "cell": {"a": 6.496}, "sites": [["Ag", "3c", 0, 0.5, 0.5], ["Ta", "1b", 0.5, 0.5, 0.5], ["Te", "4e", 0.2595, 0.2595, 0.2595]]}}, "notes_on_the_results": {"notes": ["Through its 4 Te, Ag shares edges with 2 Ta, and corners with 8 Ag (Ag–Te–Ag 111°). Through its 4 Te, Ta shares edges with 6 Ag.", "The relaxed crystal is itself among the listed phases, one built by analogy with a form of Cu₃TaTe₄.", "No moments survive from a start with parallel spins.", "The band gap is indirect, from R to X. The least direct gap lies at a point near k = (0.5, 0.5, 0.19). Here k is in the reciprocal axes of the conventional cell."]}, "run_times": {"relaxation_and_ground_state": ["The learned potential PET-MAD, first guess at the structure, which DFT may not use (8 atoms): 14 s on 4 vCPUs (AMD EPYC).", "r²SCAN+rVV10 single point, 3 runs (8 atoms): from 7 s (32 k-points, spin-polarised) to 13 s (256 k-points) on 4 vCPUs (AMD EPYC), summing to 28 s.", "r²SCAN+rVV10 relaxation (8 atoms, 32 k-points, 6 steps): 17 s on 4 vCPUs (AMD EPYC).", "r²SCAN+rVV10 single point with band energies, 2 runs (8 atoms, 32 k-points): 11 s (bands at 13 k-points) and 13 s (bands at 19 k-points) on 4 vCPUs (AMD EPYC).", "r²SCAN+rVV10+SOC single point with band energies, 2 runs (8 atoms, 3×3×3 k-mesh): 9 s (with a search for the band edges over many further k-points) and 13 s (bands at 10 k-points) on 16 vCPUs (AMD EPYC).", "Together these used 11 vCPU-minutes."]}}